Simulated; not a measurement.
{"formula": "In2S3", "space_group": "Cm", "property": "dielectric response", "method": {"name": "r²SCAN perturbation theory for the field, and r²SCAN+rVV10 finite displacements for the vibrations, at 0 K", "program": "dft", "known_error": "In our tests against measurements, in r²SCAN, electronic permittivities of main-group and closed-shell compounds were typically 4% too high (65 crystals), and static ones from 20 to 40 were 16% off (20, mostly measured at room temperature)."}, "notes": ["In our tests on crystals that have gaps under 1.5 eV and no Pb or Bi, the electronic permittivity was up to 40% off.", "The indices and the reflectance, at normal incidence, hold well below the gap and above the vibrations, and the polarisability is by Clausius and Mossotti's relation. A single permittivity is a mean over directions, and the single index and the reflectance follow from the mean electronic permittivity. The principal indices are listed lowest first, and the birefringence is their spread.", "Tensors have x along a and y in the plane of a and b, and a Born tensor is that of the atom at its site's listed position, with a row for each direction of the field. An element's sites are numbered in the structure's order.", "The listed frequencies are harmonic, at Γ and transverse, with each degenerate set given once. Stability away from Γ wasn't calculated.", "The remaining notes are on the crystal's structure and ground state.", "The gap in r²SCAN+rVV10 is typically 20 to 30% too narrow, by our tests."], "caution": "Some of these results are doubtful; see the notes after them.", "values": {"static_permittivity": 37.6, "electronic_permittivity": 6.85, "ionic_permittivity": 30.8, "refractive_index": 2.62, "principal_refractive_indices": [2.467, 2.675, 2.704], "birefringence": 0.237, "reflectance_below_the_gap": 0.2, "electronic_polarisability_Å3_per_formula_unit": 18.0, "static_permittivity_tensor": [[19.6, 0, -1.51], [0, 84.8, 0], [-1.51, 0, 8.48]], "electronic_permittivity_tensor": [[7.15, 0, 0.01], [0, 7.31, 0], [0.01, 0, 6.08]], "born_charges_e": [{"site": "In1", "mean": 3.2, "tensor": [[3.44, 0, 0.03], [0, 3.98, 0], [-0.13, 0, 2.19]]}, {"site": "In2", "mean": 3.21, "tensor": [[3.83, 0, -0.15], [0, 3.67, 0], [0.02, 0, 2.15]]}, {"site": "S1", "mean": -1.92, "tensor": [[-2.41, 0, -0.01], [0, -2.23, 0], [-0.02, 0, -1.13]]}, {"site": "S2", "mean": -2.58, "tensor": [[-2.57, 0, 0.03], [0, -3.03, 0], [0.09, 0, -2.14]]}, {"site": "S3", "mean": -1.91, "tensor": [[-2.29, 0, 0.1], [0, -2.38, 0], [0.04, 0, -1.07]]}], "infrared_active_frequencies_cm-1": [34, 42, 62, 87, 148, 238, 252, 264, 268, 278, 296, 298], "permittivity_that_each_adds": [17.5, 0.11, 6.91, 2.27, 0.82, 1.16, 0.85, 0.2, 0.62, 0.22, 0.04, 0.02], "other_optical_frequencies_cm-1": [], "highest_polar_longitudinal_frequency_cm-1": 331}, "measured": ["Measured on In2S3 (I41/amd): electronic permittivity 6.5.", "Measured on In2S3 (β, I41/amd): electronic permittivity 6.5 (300 K, n-type).", "Measured on In2S3 (tetragonal defect spinel, I41/amd): highest zone-centre phonon 367 cm⁻¹ (Raman scattering).", "Measured on In2S3 (beta, I41/amd): highest zone-centre phonon 368 cm⁻¹ (300 K, Raman).", "Measured on In2S3 (γ, P-3m1): refractive index 3.06 (300 K, As-doped).", "Measured on In2S3 (γ, P-3m1): refractive index 2.84 (300 K, Sb-doped).", "Measured on In2S3 (I41/amd): static permittivity 13.5.", "Measured on In2S3 (β, I41/amd): static permittivity 13.5 (300 K, n-type)."], "structure": {"cell": {"a": 6.677, "b": 3.782, "c": 9.303, "beta": 104.37}, "sites": [["In", "2a", 0, 0, 0], ["In", "2a", 0.182, 0, 0.5982], ["S", "2a", 0.3723, 0, 0.1347], ["S", "2a", 0.5312, 0, 0.799], ["S", "2a", 0.8062, 0, 0.4641]], "relaxed_in": "r²SCAN+rVV10", "starting_structure": "a calculated one from the Alexandria database"}, "ground_state": {"method": "r²SCAN+rVV10", "program": "dft", "energy_above_hull_meV_per_atom": 27, "magnetic_order": "none"}, "notes_on_the_results": {"notes": ["Light that passes straight through the layers has indices of 2.675 and 2.704, which differ by 0.029.", "For a field straight across the layers the static permittivity is 8.48. Of the 30.8 that the ions add to the mean permittivity, 17.5 comes from the vibration at 34 cm⁻¹ (kinetic energy 57% In and 43% S) and 6.91 from that at 62 cm⁻¹ (69% S and 31% In). The polar vibrations' mean frequency, weighted by what each adds and taken over inverse squares, is 42 cm⁻¹.", "The lowest optical vibration's kinetic energy is 57% In and 43% S, and the highest one's 86% S and 14% In.", "In this method a strain lowers the structure's energy, so it is mechanically unstable, and these values are for it undistorted.", "The remaining notes are on the crystal's structure and ground state.", "The crystal lies 27 meV per atom above another structure of this formula, a measured one (COD 4000813) in space group I4_1/amd."]}, "run_times": {"this_property": ["r²SCAN+rVV10 finite-difference Γ-point phonons with their ground state (5 atoms, 144 k-points): 26 s on 16 vCPUs (AMD EPYC).", "r²SCAN DFPT permittivity and Born charges with their ground state (5 atoms, 144 k-points, further k-points of its own for the field's response): 18 s on 16 vCPUs (AMD EPYC).", "Together these used 12 vCPU-minutes."]}}